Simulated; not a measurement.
{"formula": "Sr2Rh4Sn3Sb", "space_group": "P-4m2", "property": "surface energy and work function", "of": {"face": "(1 0 1)", "terminations": ["half a plane of Sr, with RhSb at 1.05 Å beneath it as cut", "half a plane of Sr, with RhSn at 1.05 Å beneath it as cut"]}, "method": {"name": "r²SCAN on a slab", "program": "dft", "known_error": "In our r²SCAN tests, work functions were 0.2 eV too low on average and up to 0.7 (37 faces of 16 crystals), and five elements' mean surface energies within 21% of measurement; compounds' are untested."}, "notes": ["The surface stress is rough: in our test on one face of a metal, it went from 0.8 to 1.9 N/m with the mesh and the thickness.", "The cut leaves half of one plane on each side, and a face that ends in a whole plane can have very different values.", "The cut breaks 15.1 Sr–Rh (3.47 to 3.51 Å), 11.4 Sr–Sn (3.48 to 3.53 Å), 5.7 Rh–Sn (2.64 to 2.65 Å), 3.8 Rh–Rh (3.23 Å), 3.8 Sn–Sb (3.23 Å), 3.8 Sr–Sb (3.53 Å) and 1.9 Rh–Sb (2.65 Å) bonds per nm², for the two new faces together.", "The slab's two sides differ, so its energy and stress are their means, and any pair of numbers is in the order of the terminations.", "The slab is bare and stoichiometric. A learned potential (PET-OMat) chose its cut and starting positions, from which r²SCAN relaxed it, with its middle held. A reconstruction may have been missed, and no other thickness was tried.", "The values leave out spin–orbit coupling."], "structure": {"cell": {"a": 4.571, "c": 10.619}, "sites": [["Sr", "2g", 0, 0.5, 0.2461], ["Rh", "1a", 0, 0, 0], ["Rh", "1b", 0.5, 0.5, 0], ["Rh", "2g", 0, 0.5, 0.6256], ["Sn", "1c", 0.5, 0.5, 0.5], ["Sn", "2g", 0, 0.5, 0.8747], ["Sb", "1d", 0, 0, 0.5]], "relaxed_in": "r²SCAN", "starting_structure": "a calculated one from the Alexandria database", "slab": {"atoms": 60, "thickness_A": 12.6, "surface_cell": {"a": 9.14, "b": 11.56, "gamma": 90.0}}}, "values": {"mean_surface_energy_J_per_m2": 1.05, "work_function_eV": [2.89, 2.89], "mean_tensile_surface_stress_averaged_over_directions_N_per_m": 0.8, "outer_atoms_move_out_from_slab_middle_A": [{"Sr": -0.28}, {"Sr": -0.28}]}, "ground_state": {"method": "r²SCAN", "program": "dft", "energy_above_hull_meV_per_atom": 17, "magnetic_order": "none"}, "notes_on_the_results": {"notes": ["Another cut of this face gives 1.08 J/m², as the mean of its two sides.", "Another cut of this face gives 1.07 J/m², as the mean of its two sides."]}, "run_times": {"this_property": ["The learned potential PET-OMat, first guess at the structure, which DFT may not use (10 atoms): 9 s on 4 vCPUs (Intel Xeon).", "The learned potential PET-OMat, screening and relaxations of candidate slabs, 3 runs (at most 112 atoms): from 47 s (1 face) to 6.0 min (13 faces) on 16 vCPUs (AMD EPYC), summing to 8.2 min.", "r²SCAN relaxation in a fixed cell, 6 runs (cell with vacuum): from 20 s (10 atoms, 64 k-points, 4 steps) to 3.0 min (60 atoms, 16 k-points, 5 steps) on 16 vCPUs, summing to 10 min.", "r²SCAN single point, 10 runs: from 22 s (10 atoms, 1,008 k-points) to 4.3 min (60 atoms, 30 k-points, cell with vacuum) on 16 vCPUs (Intel Xeon), summing to 15 min.", "r²SCAN single point (10 atoms, 144 k-points, cell with vacuum): 68 s on 4 vCPUs (Intel Xeon).", "Together these used 9.0 vCPU-hours.", "These runs were for 6 cuts of its faces together."]}}